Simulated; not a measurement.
{"formula": "Ac3WO7", "space_group": "Cmcm", "property": "effective masses", "method": {"name": "r²SCAN+U without spin–orbit coupling or phonons, as the bare bands' conductivity masses, averaged over each edge's carriers at 300 K", "program": "The DFT code and BoltzTraP2 26.3.1"}, "notes": ["A carrier's mass is the harmonic mean over directions.", "The distance to the next band is the least at one k-point, among the states within 0.1 eV of the edge.", "Spin–orbit coupling on its heavy atoms can change the masses markedly.", "The moments are held in their order, which a real crystal may have lost at 300 K. Another order, even of nearly the same energy, can halve or double a heavy mass.", "These masses can depend strongly on the U, and with the same U two codes differed by a quarter in one of our tests. Real carriers in such a crystal may hop as small polarons, which are left out.", "Coordinates of k are in the reciprocal axes of the conventional cell.", "The remaining notes are on the crystal's structure and ground state.", "The gap in r²SCAN+U may be too narrow, but a U on Mo or W can also open a gap in a crystal that is really a metal.", "The magnetic orders were compared without spin–orbit coupling, which is strong on W, and can change which is lowest.", "r²SCAN+U can choose the wrong magnetic order, or give one to a crystal that really has none.", "A U can give moments to a compound with one d electron that really has none, as it does the metal SrVO₃, and VO₂, whose ions really pair."], "caution": "Some of these results are doubtful; see the notes after them.", "values": {"electron_mass_mₑ": 1.3, "electron_masses_by_direction_mₑ": {"along c": 0.78, "along b": 1.5, "along a": 2.6}, "electron_density_of_states_mass_mₑ": 1.3, "effective_density_of_conduction_states_at_300_K_per_cm3": 3.7e+19, "conduction_bottom_at": "Γ", "distance_to_the_next_conduction_band_of_its_spin_eV": 0.22, "hole_mass_mₑ": 3.9, "hole_masses_by_direction_mₑ": {"along c": 1.8, "along b": 6.3, "along a": 18}, "hole_density_of_states_mass_mₑ": 3.9, "effective_density_of_valence_states_at_300_K_per_cm3": 2e+20, "valence_top_at": "zone-boundary point k = (0, 0, 0.5)", "distance_to_the_next_valence_band_of_its_spin_eV": 1.88}, "structure": {"cell": {"a": 7.953, "b": 11.353, "c": 8.01}, "sites": [["Ac", "4a", 0, 0, 0], ["Ac", "8g", 0.2343, 0.2662, 0.25], ["W", "4b", 0, 0.5, 0], ["O", "4c", 0, 0.1314, 0.25], ["O", "4c", 0, 0.4461, 0.25], ["O", "4c", 0, 0.8702, 0.25], ["O", "16h", 0.1845, 0.3836, 0.5242]], "relaxed_in": "r²SCAN+U (U = 3 eV on W)", "starting_structure": "a calculated one from the Alexandria database"}, "ground_state": {"method": "r²SCAN+U", "program": "dft", "energy_above_hull_meV_per_atom": 41, "magnetic_order": "antiferromagnetic"}, "notes_on_the_results": {"notes": ["The remaining notes are on the crystal's structure and ground state.", "The lowest calculated mixture of competing phases rests on the fitted energy of W, with which that metal's compounds are usually off by 0.1 eV for each of its atoms, and seldom by over 0.3. Alloys and other metal-rich compounds of W are left out in r²SCAN+U, and one of them might lower the mixture."], "on_the_method": {"known_error": "We have no test on magnets or on bands as narrow as its holes', whose masses depend strongly on the functional and the U, and whose real carriers often hop as small polarons."}}, "run_times": {"this_property": ["r²SCAN+U single point with band energies, 5 runs (22 atoms, 128 k-points, spin-polarised): from 2.6 min (bands at 46 k-points) to 7.1 min (bands at 320 k-points) on 16 vCPUs (Intel Xeon), summing to 22 min.", "BoltzTraP2, band interpolation and Boltzmann transport (22 atoms, 6 bands, 523 irreducible k-points): 8 s on 4 vCPUs (AMD EPYC).", "Together these used 5.9 vCPU-hours."]}}